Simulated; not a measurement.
{"formula": "Ta10Ga6N", "space_group": "P-31m", "property": "Raman spectrum", "method": {"name": "harmonic modes at Γ, from force constants by perturbation theory in r²SCAN", "program": "The DFT code, with our own scripts for the modes and their symmetries", "known_error": "In our tests on 8 metals, half of 23 measured Raman lines were met within 2.1%, but three were 13 to 15% off."}, "notes": ["Only a few kinds of bond are examined in naming a mode's motion, so it may also stretch others.", "The lines' areas aren't calculated.", "The k-points can move a metal's low modes far: in our tests a denser mesh raised one by half in one metal, and made a large imaginary one real in another.", "The values leave out spin–orbit coupling."], "caution": "Some of these results are doubtful; see the notes after them.", "values": {"lines_allowed_by_symmetry": 12, "strongest_line_cm-1": null, "strongest_line_percent_of_area": null, "strongest_line_efficiency_1e-9_per_cm_per_sr": null, "total_efficiency_1e-9_per_cm_per_sr": null, "lines": [{"frequency_cm-1": 60, "symmetry": "Eg", "kinetic_energy_and_motion": "Ta 78%, Ga 22%"}, {"frequency_cm-1": 97, "symmetry": "Eg", "kinetic_energy_and_motion": "Ta 82%, Ga 18%"}, {"frequency_cm-1": 109, "symmetry": "A1g", "kinetic_energy_and_motion": "Ta 89%; bends Ta₆N groups"}, {"frequency_cm-1": 121, "symmetry": "Eg", "kinetic_energy_and_motion": "Ta 85%"}, {"frequency_cm-1": 130, "symmetry": "Eg", "kinetic_energy_and_motion": "Ta 91%"}, {"frequency_cm-1": 143, "symmetry": "Eg", "kinetic_energy_and_motion": "Ta 93%"}, {"frequency_cm-1": 148, "symmetry": "A1g", "kinetic_energy_and_motion": "Ta 88%; stretches Ta–N symmetrically"}, {"frequency_cm-1": 190, "symmetry": "A1g", "kinetic_energy_and_motion": "Ga 88%"}, {"frequency_cm-1": 216, "symmetry": "Eg", "kinetic_energy_and_motion": "Ga 62%, Ta 38%"}, {"frequency_cm-1": 226, "symmetry": "A1g", "kinetic_energy_and_motion": "Ga 89%"}, {"frequency_cm-1": 241, "symmetry": "Eg", "kinetic_energy_and_motion": "Ga 74%, Ta 26%"}, {"frequency_cm-1": 265, "symmetry": "Eg", "kinetic_energy_and_motion": "Ga 94%"}], "optical_modes_by_where_symmetry_allows_them": {"Raman": "4A1g + 8Eg", "infrared": "6A2u + 8Eu", "neither Raman nor infrared": "2A1u + 4A2g"}}, "structure": {"cell": {"a": 7.675, "c": 5.238}, "sites": [["Ta", "2c", "1/3", "2/3", 0], ["Ta", "2d", "1/3", "2/3", 0.5], ["Ta", "6k", 0.2348, 0, 0.249], ["Ga", "6k", 0.4025, 0, 0.7455], ["N", "1a", 0, 0, 0]], "relaxed_in": "r²SCAN", "starting_structure": "a guess, made by putting other elements into another crystal's structure, and relaxing or resizing it with learned potentials"}, "ground_state": {"method": "r²SCAN", "program": "dft", "energy_above_hull_meV_per_atom": 0, "magnetic_order": "none"}, "notes_on_the_results": {"notes": ["In r²SCAN the crystal has no gap, so any laser would be in resonance.", "A separate calculation of its harmonic spectrum, by frozen waves, found no imaginary mode at its own wavevectors."]}, "run_times": {"this_property": ["r²SCAN DFPT Γ-point phonons with their ground state (17 atoms, 490 k-points): 37 min on 16 vCPUs (AMD EPYC)."]}}